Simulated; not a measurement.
{"guest": "Rh", "face": "tetragonal MoSi₂(112)", "about": "Rh in place of Si, from the face inwards. That bears on whether it gathers at the face of a growing film of MoSi2, or is buried in it. The face was cut from the crystal with a = 3.22, c = 7.87 Å, with Si outermost. Its outer atoms shift off their symmetric places, in patterns that lie within 0.02 eV a cell of one another.", "method": "Plane-wave PAW DFT in VASP 6.6.1, with its usual datasets at 450 eV. rev-vdW-DF2 made the structures, from the proposals of the learned potential PET-MAD. RPBE, BEEF-vdW and r²SCAN+rVV10 are single points on those, with all lengths scaled to each one's own lattice. The face is an ideal one, in a small cell with no other defect, and energies are electronic unless they say otherwise. The slab is Mo20Si48, 10.3 Å thick with its lowest 20 atoms held, in a cell of 0.83 nm² by 24 Å. Its k-mesh is 3×2 shifted for structures and 4×4 shifted for energies, which are extrapolated from a Gaussian smearing of 0.2 eV, and have a dipole correction. The slab's runs have no spin, and each state was tested for a magnet from one start in rev-vdW-DF2. As the clean slab relaxed, an atom moved by 0.34 Å from the ideal cut. Against rev-vdW-DF2's, lengths are +0.5% in RPBE, +0.0% in BEEF-vdW, -0.5% in r²SCAN+rVV10. The guest is counted from solid Rh, and the atom that it replaces from solid Si, which needn't be in equilibrium with this compound.", "search": "One Si atom was replaced in each of 4 of its planes. At each site, PET-MAD relaxed 32 starts up to 1.5 Å off the site, and DFT the lowest one or two that stayed within 2.4 Å of it and left the other atoms on theirs. Any structure in which whole planes of the film had slid was set aside, even if lower, since these values are for the unfaulted film. The guest may be lower between the atoms, on top of the face, or where a neighbour has filled the site, none of which is sought here, and nor is any barrier.", "known_errors": ["Our check against measurements, mostly quoted ones, had only lone atoms in pure metals, with no halogen and only two on a lattice site. It added the interstitials' zero-point energies. For the deepest H's energy against the enthalpy of solution in the bulk, in 14 cases (H), rev-vdW-DF2 was off by a mean 0.11 eV (24% of their mean size), and by 21% in the changes between them, which met our mark. The first figure is 42% in RPBE, 52% in BEEF-vdW and 23% in r²SCAN+rVV10. For the face's state against the deepest, beside the enthalpy of segregation, in 15 cases (C, S, Si and H), rev-vdW-DF2 was off by a mean 0.29 eV (23% of their mean size), and by 56% in the changes between them, which missed our mark. The first figure is 25% in RPBE, 25% in BEEF-vdW and 30% in r²SCAN+rVV10. Those on a lattice site were off by 0.70 eV (50%) and 0.75 eV (79%), against measurements that we had marked beforehand as weak.", "In random samples, the differences between a case's states and tops moved by a mean 0.01 eV (1% of their mean size) and at most 0.10 eV, in 174 cases, with two more k-points each way in rev-vdW-DF2. Lone atoms' formation energies then moved by a mean 0.01 eV (1% of their mean size) and at most 0.14 eV, in 171 cases. The Bader charges' grid wasn't tested.", "Our DFT code, a second code with its own datasets, differed on the energies between states and tops by a mean 0.02 eV (1% of their mean size) and at most 0.14 eV, in 122 cases, and in r²SCAN+rVV10 by a mean 0.02 eV (1% of their mean size) and at most 0.15 eV, in 122 cases. It didn't repeat the formation energies.", "On lattice sites, a larger slab moved those differences in rev-vdW-DF2 by a mean 0.11 eV (13% of their mean size) and at most 0.53 eV, in 18 cases, and the formation energies by a mean 0.09 eV (5% of their mean size) and at most 0.59 eV, in 20 cases.", "Between the atoms, a larger slab moved those differences in rev-vdW-DF2 by a mean 0.08 eV (4% of their mean size) and at most 0.37 eV, in 9 cases, and the formation energies by a mean 0.05 eV (4% of their mean size) and at most 0.20 eV, in 9 cases.", "With three times the starts, on the same potential, 1 of 119 states and 1 of 15 tops were new or over 0.05 eV lower."], "sites": [{"site_under_the_outermost_atoms_Å": 0.0, "the_guest_lies": "beside or over the vacancy, rather than in it", "formation_energy_eV": {"rev-vdW-DF2": 0.75, "RPBE": 0.54, "BEEF-vdW": 0.57, "r²SCAN+rVV10": 0.8, "range": "0.26 eV, 39% of their mean size", "signs": "agree"}, "energy_over_that_at_4.4_Å_eV": {"rev-vdW-DF2": -1.59, "RPBE": -1.75, "BEEF-vdW": -1.8, "r²SCAN+rVV10": -1.8, "range": "0.21 eV, 12% of their mean size", "signs": "agree"}, "in_rev-vdW-DF2": {"move_off_the_site_Å": 0.84, "height_over_the_clean_face's_outermost_atoms_Å": 0.04, "nearest_neighbours_Å": {"Si": [2.33, 2.45, 2.51, 2.52], "Mo": [2.6, 2.85]}, "bader_charge_e": -0.78, "largest_move_of_a_film_atom_Å": 0.84, "it_and_its_neighbours_Å": "Rh 0.00 0.00 0.04; Si 1.66 1.59 -0.36; Si -2.24 0.94 -0.23; Si -0.59 0.17 -2.39; Si 1.68 -0.94 -1.60; Mo -0.64 -2.19 -1.20; Mo -0.59 2.50 -1.18"}}, {"site_under_the_outermost_atoms_Å": 0.5, "the_guest_lies": "in the site", "formation_energy_eV": {"rev-vdW-DF2": 0.12, "RPBE": -0.04, "BEEF-vdW": 0.01, "r²SCAN+rVV10": 0.17, "range": "0.21 eV, of values near zero", "signs": "differ"}, "energy_over_that_at_4.4_Å_eV": {"rev-vdW-DF2": -2.21, "RPBE": -2.34, "BEEF-vdW": -2.36, "r²SCAN+rVV10": -2.43, "range": "0.22 eV, 9% of their mean size", "signs": "agree"}, "in_rev-vdW-DF2": {"move_off_the_site_Å": 0.36, "height_over_the_clean_face's_outermost_atoms_Å": -0.12, "nearest_neighbours_Å": {"Si": [2.34, 2.34, 2.52, 2.68], "Mo": [2.76, 2.77, 2.92]}, "bader_charge_e": -0.79, "largest_move_of_a_film_atom_Å": 0.54, "it_and_its_neighbours_Å": "Rh 0.00 0.00 -0.12; Si 1.94 -1.30 -0.02; Si -1.94 -1.30 -0.02; Si 0.00 2.09 -1.51; Si 0.00 -2.26 -1.56; Mo -2.34 1.00 -1.19; Mo 2.34 1.00 -1.19; Mo 0.00 -0.07 -3.04"}}, {"site_under_the_outermost_atoms_Å": 2.5, "the_guest_lies": "in the site", "formation_energy_eV": {"rev-vdW-DF2": 1.54, "RPBE": 1.51, "BEEF-vdW": 1.57, "r²SCAN+rVV10": 1.72, "range": "0.21 eV, 13% of their mean size", "signs": "agree"}, "energy_over_that_at_4.4_Å_eV": {"rev-vdW-DF2": -0.8, "RPBE": -0.78, "BEEF-vdW": -0.79, "r²SCAN+rVV10": -0.88, "range": "0.10 eV, 12% of their mean size", "signs": "agree"}, "in_rev-vdW-DF2": {"move_off_the_site_Å": 0.32, "height_over_the_clean_face's_outermost_atoms_Å": -2.22, "nearest_neighbours_Å": {"Si": [2.42, 2.49, 2.52, 2.56, 2.81], "Mo": [2.57, 2.66, 2.76, 2.77, 2.84]}, "bader_charge_e": -0.76, "largest_move_of_a_film_atom_Å": 0.33, "it_and_its_neighbours_Å": "Rh 0.00 0.00 -2.22; Si -0.52 0.08 0.15; Si 2.22 -0.99 -1.67; Si -0.01 -2.07 -3.65; Si -2.30 -0.96 -1.63; Mo -0.03 -2.27 -1.01; Mo -0.02 2.45 -1.16; Mo 2.26 1.35 -3.07; Mo -2.28 1.33 -3.06; Si -0.01 2.39 -3.69; Mo -0.01 0.19 -5.05"}}, {"site_under_the_outermost_atoms_Å": 4.4, "the_guest_lies": "in the site", "formation_energy_eV": {"rev-vdW-DF2": 2.34, "RPBE": 2.29, "BEEF-vdW": 2.37, "r²SCAN+rVV10": 2.6, "range": "0.31 eV, 13% of their mean size", "signs": "agree"}, "in_rev-vdW-DF2": {"move_off_the_site_Å": 0.23, "height_over_the_clean_face's_outermost_atoms_Å": -4.14, "nearest_neighbours_Å": {"Si": [2.51, 2.53, 2.58, 2.6, 2.74, 3.02, 3.04], "Mo": [2.61, 2.65, 2.75, 2.77, 2.86]}, "bader_charge_e": -0.69, "largest_move_of_a_film_atom_Å": 0.18, "it_and_its_neighbours_Å": "Rh 0.00 0.00 -4.14; Si 2.22 -1.09 -3.71; Si -2.24 -1.08 -3.70; Si -0.05 0.03 -1.56; Si -0.02 -2.14 -5.62; Mo -0.03 -2.34 -2.98; Mo -0.02 2.42 -3.08; Si -0.02 2.28 -5.66; Mo 2.28 1.23 -5.06; Mo -2.31 1.22 -5.05; Mo -0.02 0.09 -7.00; Si 2.25 1.17 -2.51; Si -2.28 1.17 -2.51"}}], "doubts": ["Some of these results are doubtful; see the notes after them."], "notes_on_the_results": {"doubts": ["The state at 0.5 Å isn't the lowest that was found. A structure with one of the film's atoms moved by over 1.5 Å lies 0.51 eV lower, in rev-vdW-DF2 on the structures' mesh, and such structures weren't sought for themselves."]}, "run_times": ["rev-vdW-DF2 single points on a crystal at several volumes in VASP, 3 runs (1 to 3 atoms): 361 to 444 s each on 16 vCPUs (AMD EPYC).", "RPBE single points on a crystal at several volumes in VASP, 3 runs (1 to 3 atoms): 23 to 72 s each on 16 vCPUs (AMD EPYC, Intel Xeon).", "BEEF-vdW single points on a crystal at several volumes in VASP, 3 runs (1 to 3 atoms): 242 to 454 s each on 16 vCPUs (AMD EPYC, Intel Xeon).", "r²SCAN+rVV10 single points on a crystal at several volumes in VASP, 3 runs (1 to 3 atoms): 82 to 568 s each on 16 vCPUs (AMD EPYC).", "a search with the learned potential PET-MAD, 5 runs (68 atoms): 48 to 102 s each on 16 vCPUs (AMD EPYC, Intel Xeon).", "rev-vdW-DF2 relaxation of a slab in VASP, with the learned potential PET-MAD choosing the steps, 10 runs (68 atoms): 599 to 1,333 s each on 16 vCPUs (AMD EPYC, Intel Xeon).", "rev-vdW-DF2 single point on a slab in VASP, with Bader's charges by critic2, 8 runs (68 atoms): 512 to 901 s each on 16 vCPUs (AMD EPYC, Intel Xeon).", "RPBE, BEEF-vdW and r²SCAN+rVV10 single points on a slab in VASP, 5 runs (68 atoms): 2,379 to 4,047 s each on 16 vCPUs (AMD EPYC, Intel Xeon).", "rev-vdW-DF2 test for spin in VASP, 5 runs (68 atoms): 864 to 1,188 s each on 16 vCPUs (AMD EPYC, Intel Xeon)."]}